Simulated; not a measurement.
{"material": "amorphous Zr₀.₉Hf₀.₁O₂ on Si", "family": "amorphous insulators on silicon, germanium and other cubic channels", "design": {"channel": "Si", "host": "Zr", "guest": "Hf", "share": 0.1, "nitrogen": 0}, "what": "one cell of amorphous Zr₀.₉Hf₀.₁O₂", "formula": "Hf3Zr30O66", "method": "Quenched from the melt with the learned potential PET-MAD, which also gave the vibrations, and relaxed with its cell in r²SCAN (our DFT code). The gap with vibrations is from one snapshot, so its difference from the gap at rest is noisy. A gap is at Γ. It passes over one filled level for every 20 anions, and up to as many empty ones that are spread over fewer than ten atoms. The optical permittivity is from r²SCAN in VASP.", "check_against_measurements": {"summary": "This method failed its check, against internal photoemission from one group on 12 channels and photoemission from seven groups on silicon. Between channels, a change in the insulator's conduction edge over the channel's valence edge was 0.68 eV off (root mean square), where 0.5 was allowed and predicting no change gives 0.70. A change of insulator was 0.69 eV off for electrons, against 0.64, and 0.87 for holes, against 0.92. Without silica, both were about twice as far off as predicting no change. Against internal photoemission, the conduction edges of insulators other than silica lay 0.5 eV too low on silicon, on average, and 0.5 eV too high on germanium. Barriers for holes were 0.7 eV too high on average, and Al₂O₃'s and HfO₂'s on silicon 0.9 to 2.3 eV too high. Nine of the alloy channels weren't compared, SiGe among them. The channel's gap, which the barrier for electrons subtracts, is unchecked, as are the density, the permittivity and the bonds.", "properties": {}}, "caveats": ["By our own rule, a cell is partly crystallised if its cations' strongest Bragg peak is over half a perfect crystal's. Glassy ones have 0.15 to 0.4 of it, and some lie between.", "The hybrid's gaps of these glasses can miss those of real films by about 2 eV either way. Silica's is 9.9 eV against a measured 8.9 (Afanas'ev and Stesmans, 2000)."], "quench_ps": 14.1, "partly_crystallised": false, "density_g_cm3": 5.469, "optical_permittivity_zz": 4.433, "gap_ev": {"r2scan": 4.188, "hse06": 5.262, "dielectric_dependent_pbe0": 5.797, "dielectric_dependent_pbe0_with_vibrations": 5.249}, "cations": {"Hf": {"anions_around": 6.0, "median_bond_angstrom": 2.072}, "Zr": {"anions_around": 6.367, "median_bond_angstrom": 2.13}}, "largest_force_left_ev_angstrom": 0.047, "structure_from_learned_potential": {"lattice_angstrom": [[10.946, 0.0, 0.0], [0.0, 10.946, 0.0], [0.0, 0.0, 10.946]], "sites_fractional": [["O", 0.531, 0.5796, 0.8593], ["Zr", 0.3634, 0.7542, 0.5404], ["Zr", 0.4483, 0.1727, 0.7536], ["O", 0.3089, 0.1474, 0.6328], ["O", 0.8299, 0.4929, 0.7567], ["O", 0.3068, 0.9784, 0.2793], ["O", 0.2797, 0.613, 0.1994], ["Zr", 0.4528, 0.396, 0.5178], ["O", 0.1663, 0.804, 0.1914], ["O", 0.942, 0.7259, 0.8602], ["Zr", 0.0653, 0.7826, 0.7467], ["O", 0.5163, 0.6575, 0.1857], ["O", 0.8024, 0.4323, 0.5201], ["O", 0.4523, 0.795, 0.7141], ["O", 0.9131, 0.8346, 0.098], ["Zr", 0.6994, 0.4106, 0.3475], ["O", 0.9877, 0.896, 0.6154], ["O", 0.201, 0.6704, 0.46], ["Zr", 0.8225, 0.851, 0.9311], ["O", 0.0514, 0.3074, 0.9798], ["O", 0.5791, 0.525, 0.4531], ["Zr", 0.1784, 0.2625, 0.6988], ["O", 0.588, 0.2809, 0.4171], ["O", 0.8388, 0.2418, 0.0606], ["Zr", 0.6004, 0.6979, 0.3614], ["O", 0.3725, 0.5619, 0.5955], ["O", 0.2747, 0.9098, 0.5551], ["O", 0.8605, 0.0017, 0.3151], ["Zr", 0.3287, 0.8482, 0.8443], ["O", 0.3335, 0.2379, 0.1556], ["Zr", 0.9018, 0.871, 0.4496], ["Zr", 0.122, 0.6371, 0.2905], ["O", 0.4271, 0.3696, 0.7121], ["O", 0.831, 0.1983, 0.5539], ["O", 0.0088, 0.6381, 0.6136], ["O", 0.9193, 0.9792, 0.8411], ["O", 0.0582, 0.1584, 0.7919], ["Zr", 0.8346, 0.6702, 0.1618], ["O", 0.262, 0.3639, 0.5194], ["O", 0.5552, 0.7865, 0.5176], ["O", 0.6719, 0.3825, 0.8704], ["Zr", 0.9571, 0.1407, 0.9496], ["Zr", 0.1629, 0.5237, 0.5758], ["O", 0.0738, 0.9515, 0.3891], ["O", 0.9925, 0.5709, 0.1665], ["Zr", 0.3568, 0.8028, 0.1853], ["Zr", 0.9733, 0.2957, 0.4569], ["O", 0.7279, 0.7067, 0.0099], ["Zr", 0.7058, 0.9882, 0.2218], ["Zr", 0.9329, 0.0717, 0.6746], ["O", 0.2895, 0.2314, 0.8591], ["Zr", 0.0362, 0.9292, 0.2056], ["O", 0.0978, 0.209, 0.3515], ["O", 0.6529, 0.9067, 0.8536], ["Zr", 0.7094, 0.5697, 0.8836], ["O", 0.4964, 0.9424, 0.1368], ["O", 0.8282, 0.1886, 0.7968], ["O", 0.391, 0.432, 0.3286], ["O", 0.3438, 0.1812, 0.3932], ["O", 0.0705, 0.141, 0.5644], ["Zr", 0.2153, 0.051, 0.4612], ["Zr", 0.4273, 0.5073, 0.1608], ["O", 0.0341, 0.3727, 0.6095], ["Zr", 0.6258, 0.8543, 0.6718], ["O", 0.5972, 0.145, 0.1392], ["Hf", 0.5671, 0.0167, 0.9778], ["O", 0.7261, 0.7015, 0.7311], ["Zr", 0.8343, 0.5996, 0.6033], ["Zr", 0.9549, 0.391, 0.1234], ["O", 0.8089, 0.4867, 0.0487], ["Hf", 0.2332, 0.3283, 0.3237], ["Zr", 0.7629, 0.3272, 0.7073], ["Zr", 0.4357, 0.1043, 0.2507], ["O", 0.5451, 0.0356, 0.6453], ["O", 0.6013, 0.2599, 0.6432], ["O", 0.7818, 0.7322, 0.4878], ["O", 0.7666, 0.9711, 0.5736], ["Zr", 0.6674, 0.2973, 0.0344], ["O", 0.7068, 0.8107, 0.2547], ["O", 0.4137, 0.7569, 0.3589], ["Zr", 0.3702, 0.5267, 0.7907], ["O", 0.9622, 0.7516, 0.3156], ["O", 0.3589, 0.7746, 0.0013], ["O", 0.1997, 0.4471, 0.7517], ["O", 0.0494, 0.0634, 0.0847], ["Hf", 0.2384, 0.3113, 0.0158], ["O", 0.2357, 0.6909, 0.7404], ["O", 0.0931, 0.4639, 0.3934], ["O", 0.7415, 0.5806, 0.2916], ["O", 0.5656, 0.1862, 0.9109], ["O", 0.1601, 0.9047, 0.8365], ["O", 0.7503, 0.9987, 0.0408], ["O", 0.8696, 0.3419, 0.2932], ["Zr", 0.6502, 0.1184, 0.5207], ["O", 0.3474, 0.4559, 0.9887], ["O", 0.5871, 0.0408, 0.3618], ["O", 0.1495, 0.3895, 0.1685], ["O", 0.5949, 0.4004, 0.1702], ["O", 0.4182, 0.0103, 0.8656]]}, "structure_after_r2scan": {"lattice_angstrom": [[10.947, 0.108, -0.023], [0.108, 11.128, 0.032], [-0.023, 0.032, 10.789]], "sites_fractional": [["O", 0.5234, 0.5772, 0.8762], ["Zr", 0.3635, 0.7514, 0.5424], ["Zr", 0.4489, 0.1703, 0.7501], ["O", 0.3063, 0.1443, 0.6309], ["O", 0.827, 0.4911, 0.7629], ["O", 0.3069, 0.9755, 0.2817], ["O", 0.2807, 0.6155, 0.1932], ["Zr", 0.4547, 0.3975, 0.5185], ["O", 0.1659, 0.805, 0.1944], ["O", 0.9431, 0.7323, 0.8507], ["Zr", 0.0723, 0.7783, 0.7404], ["O", 0.5188, 0.6567, 0.1831], ["O", 0.8, 0.4339, 0.525], ["O", 0.461, 0.7923, 0.7115], ["O", 0.9157, 0.832, 0.0981], ["Zr", 0.6989, 0.4141, 0.3458], ["O", 0.9895, 0.8975, 0.6175], ["O", 0.2, 0.6699, 0.4634], ["Zr", 0.8264, 0.8534, 0.9302], ["O", 0.0482, 0.3076, 0.9808], ["O", 0.5768, 0.5266, 0.4515], ["Zr", 0.1775, 0.2608, 0.6981], ["O", 0.5921, 0.2855, 0.4153], ["O", 0.8359, 0.2482, 0.0628], ["Zr", 0.5973, 0.6965, 0.3594], ["O", 0.3741, 0.5589, 0.595], ["O", 0.2729, 0.9053, 0.5584], ["O", 0.8577, 0.9957, 0.3131], ["Zr", 0.3332, 0.8493, 0.838], ["O", 0.3276, 0.2314, 0.1517], ["Zr", 0.9014, 0.8703, 0.4527], ["Zr", 0.1245, 0.6387, 0.2901], ["O", 0.4271, 0.3684, 0.7139], ["O", 0.8313, 0.2007, 0.5539], ["O", 0.0101, 0.6328, 0.6147], ["O", 0.9187, 0.9867, 0.8467], ["O", 0.0578, 0.1598, 0.7939], ["Zr", 0.8355, 0.6718, 0.1637], ["O", 0.2664, 0.3612, 0.5195], ["O", 0.5497, 0.8001, 0.5062], ["O", 0.6684, 0.3826, 0.8737], ["Zr", 0.955, 0.1447, 0.9525], ["Zr", 0.1644, 0.5197, 0.5729], ["O", 0.0727, 0.9547, 0.3907], ["O", 0.9949, 0.5728, 0.1698], ["Zr", 0.3554, 0.8037, 0.1845], ["Zr", 0.9725, 0.2942, 0.4577], ["O", 0.7304, 0.7126, 0.0085], ["Zr", 0.7001, 0.9836, 0.2223], ["Zr", 0.9343, 0.0726, 0.6765], ["O", 0.2898, 0.2304, 0.8579], ["Zr", 0.0341, 0.9294, 0.2069], ["O", 0.0991, 0.2127, 0.3513], ["O", 0.6583, 0.9077, 0.8461], ["Zr", 0.7035, 0.5704, 0.8906], ["O", 0.4997, 0.9396, 0.1376], ["O", 0.8278, 0.1922, 0.7975], ["O", 0.3907, 0.4289, 0.3229], ["O", 0.3438, 0.1777, 0.3919], ["O", 0.0703, 0.1406, 0.565], ["Zr", 0.2167, 0.0489, 0.462], ["Zr", 0.4275, 0.5107, 0.1557], ["O", 0.0356, 0.3721, 0.6085], ["Zr", 0.6346, 0.8491, 0.6615], ["O", 0.591, 0.1417, 0.1361], ["Hf", 0.5674, 0.0122, 0.9728], ["O", 0.7157, 0.6917, 0.7346], ["Zr", 0.8349, 0.5967, 0.6094], ["Zr", 0.9553, 0.3968, 0.1236], ["O", 0.8144, 0.4991, 0.0503], ["Hf", 0.2347, 0.3274, 0.3233], ["Zr", 0.759, 0.3298, 0.709], ["Zr", 0.4314, 0.1008, 0.248], ["O", 0.5475, 0.037, 0.6419], ["O", 0.5993, 0.2602, 0.6421], ["O", 0.7778, 0.7418, 0.5073], ["O", 0.7701, 0.9762, 0.574], ["Zr", 0.6607, 0.2884, 0.0334], ["O", 0.7073, 0.8089, 0.2594], ["O", 0.4073, 0.747, 0.3574], ["Zr", 0.3684, 0.5233, 0.7937], ["O", 0.963, 0.751, 0.3217], ["O", 0.3586, 0.7795, 0.9994], ["O", 0.1993, 0.4454, 0.7528], ["O", 0.0481, 0.0632, 0.0877], ["Hf", 0.2353, 0.3117, 0.0138], ["O", 0.245, 0.6883, 0.7423], ["O", 0.0992, 0.4659, 0.3921], ["O", 0.7451, 0.5834, 0.298], ["O", 0.569, 0.179, 0.9042], ["O", 0.162, 0.9011, 0.8289], ["O", 0.7487, 0.9981, 0.0415], ["O", 0.8715, 0.3479, 0.2951], ["Zr", 0.6516, 0.1215, 0.5202], ["O", 0.3439, 0.4521, 0.988], ["O", 0.5865, 0.0458, 0.3613], ["O", 0.1502, 0.3929, 0.1666], ["O", 0.5975, 0.4015, 0.1666], ["O", 0.418, 0.0096, 0.8621]]}, "run_times": ["r²SCAN and HSE06 on the channel's crystal in our DFT code (8 atoms): 26 s on 16 vCPUs (Intel Xeon).", "melt, quench and vibrations of the glass with PET-MAD, 6 runs (99 atoms): 2,124 to 2,845 s each on 4 vCPUs (AMD EPYC).", "r²SCAN relaxation of the glass in our DFT code, 6 runs (99 atoms): 138 to 307 s each on 16 vCPUs (AMD EPYC).", "levels of the glass in our DFT code, once with HSE06 and twice with dielectric-dependent PBE0, 6 runs (99 atoms): 221 to 571 s each on 16 vCPUs (AMD EPYC, Intel Xeon).", "melt and quench of the insulator on the channel with PET-MAD, 10 runs (215 atoms): 540 to 1,748 s each on 16 vCPUs (AMD EPYC, Intel Xeon).", "r²SCAN relaxation of the stack in our DFT code, 10 runs (215 atoms): 128 to 600 s each on 16 vCPUs (AMD EPYC, Intel Xeon)."]}